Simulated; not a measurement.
{"reaction": "[Ge(OH)₄] + H₄SiO₄ ⇌ [Ge(H₃SiO₄)(OH)₃] + H₂O", "what": "Exchange of hydroxide, oxide or water for H₄SiO₄, to give Ge(IV) with 1 × silicate, at a net charge of 0", "ligand": {"name": "silicate", "as_a_neutral_molecule": "H₄SiO₄", "SMILES_without_its_movable_protons,_and_with_its_donors_numbered": "[O-:1][Si]([O-:2])([O-:3])[O-:4]"}, "about": "An equilibrium in water at 25 °C and infinite dilution, of the sort that decides what wet etches, cleans and polishes dissolve and keep in solution. A complex here has one central atom, and is given in its lowest form found, with whatever number of bound waters that has. Ions and ligands are crossed to fill series, so many of these species would really precipitate, polymerise or react further, or form too slowly to be seen, and none of that is considered.", "series": ["Exchange of hydroxide, oxide or water for H₄SiO₄, to give M(IV) with 1 × silicate, at a net charge of 0", "Exchange of hydroxide, oxide or water for L, with a charge of 0, to give Ge(IV) with 1 × L, at a net charge of 0", "Exchange of hydroxide, oxide or water for H₄SiO₄, to give Ge(IV) with n × silicate, at a net charge of 0", "Exchange of hydroxide, oxide or water for H₄SiO₄, to give Ge(IV) with 1 × silicate, at a net charge of q"], "method": {"solvent": "There are two models of the water, both inside a continuum. The fuller one gives each solute 12 explicit outer waters, beyond any that are bound to its centre. The other has no outer waters. The continuum has no hydrogen bonds, and hydrates small or highly charged ions too weakly, so without outer waters a reaction that neutralises charge is often too favourable by many powers of ten.", "structures": "The learned potential OrbMol-v2, with a cheap continuum and corrections from DFT, searched the number of bound waters, the donors, the protons' places, the shape and the conformation. The lowest forms were then relaxed in B3LYP-D4 by PySCF, in C-PCM water with SMD's radii, with def2-SVP on H to F, def2-TZVP on heavier atoms (less the main groups' f functions), and diffuse functions on N, chalcogens and halogens. They were ranked by their free energy in ωB97M-V, the main method, less 8 kJ/mol for each bound water, which is our estimate of its gain from outer waters. The lowest was given outer waters, as were any close second and any likely form with one or two more bound waters, which may last only among outer ones. The lowest of those was then taken, by that method and the potential's vibrations, or by DFT's own where those were in doubt. It's used in every method. The model with no outer waters uses the form from which that cluster was begun, which needn't be its own lowest. Except under its clusters, a species is described below as it is with no outer waters.", "outer_waters": "The learned potential searched about 250 arrangements of the outer waters on that form, and B3LYP-D4 relaxed the whole of the likeliest cluster in which the solute keeps its protons and ligands. Its vibrations are from one-sided differences of DFT's forces, less the potential's estimate of their anharmonic error. A solute X has the chemical potential of X(H₂O)₁₂, less that of (H₂O)₁₂ at a twelfth of the liquid's concentration. One minimum so stands for the liquid's many arrangements. Bound waters may come off as it relaxes, which leaves more than 12 outer ones, and those further ones are subtracted at water's own chemical potential. The solute's conformation isn't searched again among the waters, so it may keep an inner hydrogen bond that they would really open. A free ligand, or an ion with only water's ligands, usually has the mean of two or three independent searches. Any CCSD(T) value with outer waters is ωB97M-V's, plus what CCSD(T) changes in the reaction without them, in which each proton is for this counted as H₃O⁺ less H₂O. There is none if a species has another form among the waters.", "free_energies": "All methods share the terms for nuclear motion: a rigid rotor with B3LYP-D4's unscaled harmonic vibrations, from differences of its forces, with Grimme's free-rotor entropy for modes under about 100 cm⁻¹. Small imaginary wavenumbers, which waters' nearly free turns often give, count as real. The terms include the spin's multiplicity and the symmetry number, which for a complex and its clusters is that of its donors on the nearest ideal polyhedron, halved if it's chiral and its ligand isn't. A linear complex has the whole molecule's, if that is larger. Other forms, conformers and orbital degeneracy aren't counted. Solutes are at 1 mol/L, and water is the pure liquid.", "energies": "Final energies are single points by PySCF, in the def2-TZVPD basis with density fitting, in SMD's continuum of water at 25 °C, with SMD18's radii for Br and I and at least 2 Å for each metal. Elements past Kr have def2's scalar-relativistic core potentials, and there is no other relativity, no spin–orbit coupling and no counterpoise correction. The second continuum is C-PCM, with 1.2 times the van der Waals radii (1.32 Å for H, and at least 2.4 Å for metals) and no surface tensions. The values in a vacuum are on the same structures. There most ions with two or more negative charges don't bind their last electrons, which only the basis holds in. CCSD(T) is a composite estimate of its basis limit in a vacuum, with ωB97M-V's solvation energy added: Hartree–Fock in quadruple zeta, MP2's correlation extrapolated from triple and quadruple zeta (both by PySCF), and Psi4's DLPNO-CCSD(T) less its local MP2 in triple zeta, with its normal cut-offs, but for a tight one on pairs and looser ones on triples. The bases are jun-cc-pV(n+d)Z for H, B to F and Al to Cl, cc-pwCVnZ for the d block, and aug-cc-pwCVnZ less its highest diffuse shell for the heavier p block, with core potentials from Cu on. The d block's outer cores and the heavier p block's d shells are correlated, and other cores are frozen. On 14 small reactions of ours, the local approximation was 0.014 eV (0.6% of their mean size) from canonical CCSD(T) on average, and at most 0.04 eV (3%), and bound every complex a little too weakly.", "water": "With outer waters, a water molecule's chemical potential is the step from (H₂O)₁₂ to (H₂O)₁₃, by the means of about 16 searches of each. Without them, it's that of one molecule in the continuum, at 55.34 mol/L.", "properties": "Charges, spins and Wiberg's bond orders are of ωB97M-V's orbitals in SMD, in intrinsic atomic orbitals that are built on the free atoms' Hartree–Fock orbitals. The frontier levels are that calculation's too, where the lowest empty one is often a diffuse state, and the dipole is about the centre of mass.", "tests": "Of 464 species that were searched again with twice the starts, 13 came out over 14 kJ/mol lower with outer waters, which is 2.5 powers of ten in a constant, and 13 as much higher. The largest fall was 25 kJ/mol. Of 925 searches of outer waters on ions that had several, 1 ended over 25 kJ/mol above their middle one, or the lower of two. Such a stray is left out, but wouldn't be noticed in a complex with a ligand, which nearly always has only one. In 189 reactions with no outer waters, ωB97M-V/def2-QZVPPD was 2.9 kJ/mol from the main method on average (4.2% of their free energies' mean size). In 189 reactions with no outer waters, ωB97M-V by Psi4 was 0.9 kJ/mol from the main method on average (1.3% of their free energies' mean size).", "runs": "The runs below include those on rival forms, whose warnings needn't apply to the forms that are used."}, "results": [{"model": "with 12 outer waters", "equation": "[Ge(OH)₄] + H₄SiO₄ ⇌ [Ge(H₃SiO₄)(OH)₃] + H₂O", "known_error": "We found too few measured constants of this sort to check it. As a rough guide, this is the check of our binding constants. Against 553 binding constants that were measured, or follow from measured constants, ωB97M-V's values with 12 outer waters were 2.5 powers of ten off on average (50% of their mean size), with a mean error of +1.8.", "scatter": "Independent searches of one solute's outer waters scatter by about 6 kJ/mol, which here is a standard deviation of about 1.3 in the value.", "log₁₀ K of exchange": {"ωB97M-V": 1.6, "PBE0-D3(BJ)": 0.9, "r²SCAN-D4": 0.5, "CCSD(T)": 1.7}, "agreement": "The 4 methods agree in sign, and span 1.2, or 75% of ωB97M-V's value. They share the structures and the model of the water, whose errors aren't in that spread."}, {"model": "with no outer waters", "equation": "[Ge(OH)₄] + H₄SiO₄ ⇌ [Ge(H₃SiO₄)(OH)₃] + H₂O", "known_error": "We found too few measured constants of this sort to check it. As a rough guide, this is the check of our binding constants. Against 553 binding constants that were measured, or follow from measured constants, ωB97M-V's values with no outer waters were 9.3 powers of ten off on average (185% of their mean size), with a mean error of +9.3.", "log₁₀ K of exchange": {"ωB97M-V": -0.6, "PBE0-D3(BJ)": -0.7, "r²SCAN-D4": -0.8, "LC-ωPBE-D3(BJ)": -0.3, "CCSD(T)": -0.6}, "agreement": "The 5 methods agree in sign, and span 0.5. They share the structures and the model of the water, whose errors aren't in that spread.", "in_another_continuum": {"ωB97M-V in C-PCM": -0.3}}], "free_energy's_parts_kJ_per_mol": {"ωB97M-V energy in a vacuum": 1.3, "ωB97M-V SMD solvation": -12.6, "B3LYP-D4 nuclear motion, with spin and symmetry": 14.9, "total with no outer waters": 3.6, "ωB97M-V change to the model with outer waters": -12.9, "total with 12 outer waters": -9.4}, "species": [{"species": "[Ge(OH)₄]", "spin": "singlet", "coordination_number": 4, "shape": "tetrahedral", "bonds_to_the_centre": [{"donor": "OH", "B3LYP-D4_lengths_Å": [1.774, 1.774, 1.774, 1.774], "ωB97M-V_bond_orders": [0.78, 0.78, 0.78, 0.78]}], "ωB97M-V_charges_e": {"Ge": 1.8, "OH, on average": -0.45}, "most_positive_proton": {"on": "O", "ωB97M-V_charge_e": 0.421, "B3LYP-D4_bond_length_Å": 0.971}, "ωB97M-V_levels_eV": {"highest filled": -11.522, "lowest empty": 0.445}, "ωB97M-V_dipole_D": 0.01, "ωB97M-V_SMD_solvation_energy_kJ_per_mol": -80.2, "CCSD_T1_diagnostic": 0.0129, "B3LYP-D4_zero_point_energy_kJ_per_mol": 140.5, "B3LYP-D4_symmetric_stretch_of_the_bonds_to_the_centre_cm⁻¹": 674, "symmetry_number": 12, "searched": {"relaxations by the learned potential": 264, "constitutions ranked by DFT": 5, "forms that DFT began to relax": 7}, "its_clusters_with_outer_waters": [{"hydrogen_bonds_given_to_the_outer_waters": 4, "hydrogen_bonds_taken_from_them": 3, "ωB97M-V_charge_on_them_e": 0.18, "B3LYP-D4_bonds_to_the_centre_Å": {"OH": [1.765, 1.769, 1.777, 1.778]}, "ωB97M-V_chemical_potential_less_that_with_no_outer_waters_kJ_per_mol": 5.1}, {"hydrogen_bonds_given_to_the_outer_waters": 4, "hydrogen_bonds_taken_from_them": 5, "ωB97M-V_charge_on_them_e": 0.08, "B3LYP-D4_bonds_to_the_centre_Å": {"OH": [1.765, 1.768, 1.78, 1.783]}, "ωB97M-V_chemical_potential_less_that_with_no_outer_waters_kJ_per_mol": 11.3}, {"hydrogen_bonds_given_to_the_outer_waters": 4, "hydrogen_bonds_taken_from_them": 5, "ωB97M-V_charge_on_them_e": 0.08, "B3LYP-D4_bonds_to_the_centre_Å": {"OH": [1.767, 1.77, 1.775, 1.782]}, "ωB97M-V_chemical_potential_less_that_with_no_outer_waters_kJ_per_mol": 9.2}]}, {"species": "H₄SiO₄", "spin": "singlet", "the_ligands'_movable_protons_are_on": {"O": 4}, "most_positive_proton": {"on": "O", "ωB97M-V_charge_e": 0.428, "B3LYP-D4_bond_length_Å": 0.969}, "ωB97M-V_most_negative_donor's_charge_e": -0.92, "ωB97M-V_levels_eV": {"highest filled": -11.719, "lowest empty": 0.585}, "ωB97M-V_dipole_D": 0.04, "ωB97M-V_SMD_solvation_energy_kJ_per_mol": -61.8, "CCSD_T1_diagnostic": 0.011, "B3LYP-D4_zero_point_energy_kJ_per_mol": 146.7, "symmetry_number": 2, "searched": {"relaxations by the learned potential": 176, "constitutions ranked by DFT": 1, "forms that DFT began to relax": 5}, "its_clusters_with_outer_waters": [{"hydrogen_bonds_given_to_the_outer_waters": 4, "hydrogen_bonds_taken_from_them": 5, "ωB97M-V_charge_on_them_e": 0.13, "ωB97M-V_chemical_potential_less_that_with_no_outer_waters_kJ_per_mol": 3.9}, {"hydrogen_bonds_given_to_the_outer_waters": 4, "hydrogen_bonds_taken_from_them": 5, "ωB97M-V_charge_on_them_e": 0.13, "ωB97M-V_chemical_potential_less_that_with_no_outer_waters_kJ_per_mol": 3.7}, {"hydrogen_bonds_given_to_the_outer_waters": 4, "hydrogen_bonds_taken_from_them": 5, "ωB97M-V_charge_on_them_e": 0.12, "ωB97M-V_chemical_potential_less_that_with_no_outer_waters_kJ_per_mol": 6.5}]}, {"species": "[Ge(H₃SiO₄)(OH)₃]", "spin": "singlet", "coordination_number": 4, "shape": "tetrahedral", "bonds_to_the_centre": [{"donor": "O of H₃SiO₄", "B3LYP-D4_lengths_Å": [1.76], "ωB97M-V_bond_orders": [0.73]}, {"donor": "OH", "B3LYP-D4_lengths_Å": [1.767, 1.773, 1.774], "ωB97M-V_bond_orders": [0.79, 0.78, 0.77]}], "ωB97M-V_charges_e": {"Ge": 1.82, "H₃SiO₄": -0.49, "OH, on average": -0.44}, "the_ligands'_movable_protons_are_on": {"O": 3}, "most_positive_proton": {"on": "O", "ωB97M-V_charge_e": 0.428, "B3LYP-D4_bond_length_Å": 0.969}, "ωB97M-V_levels_eV": {"highest filled": -11.549, "lowest empty": 0.386}, "ωB97M-V_dipole_D": 5.21, "ωB97M-V_SMD_solvation_energy_kJ_per_mol": -123.8, "CCSD_T1_diagnostic": 0.0124, "B3LYP-D4_zero_point_energy_kJ_per_mol": 229.6, "symmetry_number": 3, "searched": {"relaxations by the learned potential": 660, "constitutions ranked by DFT": 28, "forms that DFT began to relax": 11}, "other_forms": [{"form": "[Ge(H₃SiO₄)(OH)₃(H₂O)]", "spin": "singlet", "shape": "trigonal bipyramidal", "donors": {"O of H₃SiO₄": 1, "H₂O": 1, "OH": 3}, "the_ligands'_movable_protons_are_on": {"O": 3}, "free_energy_above_it_with_no_outer_waters_kJ_per_mol": {"ωB97M-V": 18.5, "PBE0-D3(BJ)": 23.1, "r²SCAN-D4": 15.9, "LC-ωPBE-D3(BJ)": 25.9}}], "B3LYP-D4_harmonic_wavenumbers_cm⁻¹": "23 30 63 141 153 170 172 189 209 220 226 241 246 254 272 338 338 380 406 548 678 700 713 782 789 810 880 905 919 938 940 952 1033 3767 3770 3775 3804 3807 3812", "B3LYP-D4_atoms_Å": "Ge 0.000 0.000 0.000; O -3.329 -1.069 1.673; Si -2.058 -2.029 1.310; O -1.658 -3.077 2.500; O -0.754 -1.073 1.174; O -2.441 -2.799 -0.083; O 1.163 0.909 0.971; O 0.917 -0.883 -1.234; O -1.336 0.952 -0.674; H -4.223 -1.441 1.672; H -2.297 -3.756 2.764; H -1.875 -3.524 -0.391; H 1.764 1.449 0.431; H 0.346 -1.283 -1.911; H -1.058 1.527 -1.407", "its_clusters_with_outer_waters": [{"hydrogen_bonds_given_to_the_outer_waters": 6, "hydrogen_bonds_taken_from_them": 5, "ωB97M-V_charge_on_them_e": 0.24, "B3LYP-D4_bonds_to_the_centre_Å": {"O of H₃SiO₄": [1.765], "OH": [1.758, 1.773, 1.782]}, "ωB97M-V_chemical_potential_less_that_with_no_outer_waters_kJ_per_mol": -8.7}], "the_first_cluster's_B3LYP-D4_atoms_Å": "Ge 0.000 0.000 0.000; O -3.354 -0.954 1.799; Si -2.077 -1.911 1.471; O -1.691 -2.896 2.727; O -0.768 -0.976 1.254; O -2.462 -2.792 0.149; O 1.147 0.996 0.884; O 0.886 -1.037 -1.147; O -1.300 0.884 -0.821; H -4.239 -1.393 1.836; H -2.433 -3.504 2.985; H -1.825 -3.447 -0.252; H 1.744 1.531 0.290; H 0.261 -1.475 -1.811; H -0.959 1.375 -1.624; O 4.101 -4.386 -0.545; H 4.014 -4.921 -1.348; H 3.184 -4.079 -0.349; O 2.745 2.421 -0.764; H 3.678 2.348 -0.512; H 2.655 1.879 -1.584; O -5.592 -2.512 1.657; H -5.571 -2.541 0.671; H -6.488 -2.234 1.904; O -0.315 2.123 -2.993; H 0.552 1.664 -3.096; H -0.826 1.880 -3.780; O -4.857 -2.427 -1.013; H -5.113 -3.150 -1.606; H -3.973 -2.682 -0.647; O -0.739 -4.393 -1.064; H -0.845 -5.356 -1.073; H 0.147 -4.201 -0.652; O 1.551 -3.505 0.034; H 1.374 -3.478 1.008; H 1.419 -2.589 -0.296; O -3.995 -4.278 3.153; H -4.004 -5.164 2.760; H -4.648 -3.760 2.630; O -0.750 -2.228 -2.849; H -1.608 -1.749 -2.745; H -0.863 -3.079 -2.376; O 1.001 -3.545 2.722; H 0.030 -3.402 2.808; H 1.161 -4.429 3.087; O 2.088 0.779 -2.857; H 1.787 0.003 -2.328; H 2.638 0.433 -3.575; O -3.002 -0.664 -2.457; H -2.544 -0.131 -1.771; H -3.707 -1.154 -1.989"}], "run_times": ["a search by a learned potential (OrbMol-v2, with a cheap continuum), with single points by B3LYP-D4 in C-PCM water in PySCF, 3 runs (3 to 12 atoms): 18 to 79 s each on 8 vCPUs (AMD EPYC, Intel Xeon).", "relaxation of the likeliest forms by B3LYP-D4 in C-PCM water, in PySCF, 4 runs (3 to 12 atoms): 17 to 182 s each on 4 vCPUs (AMD EPYC).", "a search by a learned potential (OrbMol-v2, with a cheap continuum), with single points and forces by B3LYP-D4 in C-PCM water in PySCF (15 atoms): 105 s on 8 vCPUs (AMD EPYC).", "vibrations by B3LYP-D4 in C-PCM water, in PySCF, 3 runs (3 to 9 atoms): 5 to 172 s each on 4 vCPUs (AMD EPYC).", "def2-TZVPD single points in PySCF, in four functionals in SMD water, and in ωB97M-V also in C-PCM and a vacuum, 13 runs (3 to 18 atoms): 11 to 511 s each on 4 vCPUs (AMD EPYC, Intel Xeon).", "a search for forms with more bound waters by a learned potential (OrbMol-v2, with a cheap continuum), with single points by B3LYP-D4 in C-PCM water in PySCF, 2 runs (15 to 21 atoms): 37 to 62 s each on 8 vCPUs (Intel Xeon).", "a search of outer waters by a learned potential (OrbMol-v2, with a cheap continuum), 8 runs (45 to 54 atoms): 474 to 904 s each on 32 vCPUs (AMD EPYC, Intel Xeon).", "relaxation with outer waters by B3LYP-D4 in C-PCM water, in PySCF, 8 runs (45 to 54 atoms): 342 to 1,120 s each on 16 vCPUs (AMD EPYC, Intel Xeon).", "vibrations with outer waters by B3LYP-D4 in C-PCM water, in PySCF, 8 runs (45 to 51 atoms): 1,294 to 2,184 s each on 32 vCPUs (AMD EPYC).", "def2-TZVPD single points in PySCF, in three functionals in SMD water, 7 runs (45 to 51 atoms): 527 to 1,460 s each on 16 vCPUs (AMD EPYC, Intel Xeon).", "a search by a learned potential (OrbMol-v2, with a cheap continuum), with single points by B3LYP-D4 in C-PCM water in PySCF (21 atoms): 136 s on 16 vCPUs (Intel Xeon).", "relaxation of the likeliest forms by B3LYP-D4 in C-PCM water, in PySCF, 2 runs (21 atoms): 423 to 439 s each on 8 vCPUs (AMD EPYC, Intel Xeon).", "a search by a learned potential (OrbMol-v2, with a cheap continuum), with single points and forces by B3LYP-D4 in C-PCM water in PySCF, 2 runs (21 atoms): 252 to 359 s each on 16 vCPUs (AMD EPYC).", "vibrations by B3LYP-D4 in C-PCM water, in PySCF, 2 runs (15 to 18 atoms): 199 to 587 s each on 16 vCPUs (AMD EPYC, Intel Xeon).", "def2-TZVPD single points in PySCF, in three functionals in SMD water (54 atoms): 534 s on 32 vCPUs (AMD EPYC)."]}